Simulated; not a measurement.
{"material": "amorphous Sc₀.₇In₀.₃O₁.₅ on GaN", "family": "amorphous insulators on GaN and silicon carbide", "design": {"channel": "GaN", "host": "Sc", "guest": "In", "share": 0.3, "nitrogen": 0}, "what": "one periodic stack of amorphous Sc₀.₇In₀.₃O₁.₅ and GaN(0001), with two interfaces", "formula": "Ga120In14Sc32H18N120O78", "method": "Quenched from the melt with the learned potential PET-MAD, and partly relaxed in r²SCAN with the channel's inner planes held. The barriers use this stack's line-up, HSE06 edges for the channel, and dielectric-dependent PBE0 edges for the vibrating glass. The channel is two mirrored halves, whose backs are capped with hydrogen and face each other across a gap.", "check_against_measurements": {"summary": "Barriers for holes were compared with 18 photoemission values from three groups, mostly of simple oxides on GaN. A change of insulator within one group's values was 0.63 eV off, against 1.03 eV for predicting no change, but among the metal oxides alone it was hardly better than predicting no change. Barriers for electrons failed the same check (1.6 eV off, no better than no change), and oxynitrides, the interface's own dipole and the other properties are unchecked.", "properties": {"barrier for holes": {"bar": "missed, with an error in a change of 0.63 eV, where 0.5 was allowed and predicting no change gives 1.03", "least_change_taken_as_resolved": "0.65 eV"}}, "failed": {"barrier for electrons": "an error in a change of 1.63 eV, against a bar of 0.50 and 1.60 for predicting no change"}}, "known_limit": "Against 12 measured cases on GaN and SiC, ten of this method's conduction edges were within about 0.8 eV, as often high as low. MgO's was about 3 eV too low, and that of an oxide of Al and Ti 1.5 eV too high. So a change in the barrier for electrons between insulators was no better than predicting none.", "caveats": ["By our own rule, a cell is partly crystallised if its cations' strongest Bragg peak is over half a perfect crystal's. Glassy ones have 0.15 to 0.4 of it, and some lie between.", "The hybrid's gaps of these glasses can miss those of real films by about 2 eV either way. Silica's is 9.9 eV against a measured 8.9 (Afanas'ev and Stesmans, 2000), and MgO's barriers on GaN are 2.3 eV for holes and 0.1 for electrons, against a measured 1.2 and 2.8 (Supardan and colleagues, 2019)."], "quench_ps": 14.1, "partly_crystallised": false, "strongest_bragg_peak_of_the_cations": 0.232, "barriers_ev": {"electrons": 0.467, "holes": 0.959}, "r2scan_gap_at_one_k_point_ev": 2.265, "largest_force_left_ev_angstrom": 0.072, "structure_from_learned_potential": {"lattice_angstrom": [[9.567, 5.524, 0.0], [-9.567, 5.524, 0.0], [0.0, 0.0, 46.702]], "sites_fractional": [["Ga", 0.9993, 0.4977, 0.6009], ["Ga", 0.1664, 0.8309, 0.6001], ["Ga", 0.9989, 0.9974, 0.6006], ["Ga", 0.1663, 0.3318, 0.6019], ["Ga", 0.3326, 0.6639, 0.6013], ["Ga", 0.3318, 0.165, 0.601], ["Ga", 0.4985, 0.4965, 0.601], ["Ga", 0.6662, 0.8313, 0.6006], ["Ga", 0.4991, 0.9972, 0.6011], ["Ga", 0.6626, 0.3309, 0.6002], ["Ga", 0.8334, 0.6651, 0.5996], ["Ga", 0.8322, 0.1627, 0.5998], ["N", 0.1661, 0.6637, 0.5873], ["N", 0.3327, 0.9986, 0.5872], ["N", 0.1652, 0.1648, 0.5872], ["N", 0.3328, 0.4983, 0.5873], ["N", 0.4989, 0.8301, 0.5871], ["N", 0.4971, 0.3309, 0.5867], ["N", 0.6646, 0.6639, 0.5869], ["N", 0.8324, 0.9967, 0.5866], ["N", 0.6651, 0.1642, 0.5871], ["N", 0.8325, 0.4971, 0.587], ["N", 0.001, 0.8324, 0.5864], ["N", 0.9998, 0.3313, 0.5873], ["Ga", 0.1668, 0.6662, 0.5454], ["Ga", 0.3335, 0.0001, 0.5454], ["Ga", 0.1666, 0.1667, 0.5455], ["Ga", 0.3333, 0.4997, 0.5456], ["Ga", 0.4998, 0.8328, 0.5454], ["Ga", 0.4995, 0.3331, 0.5451], ["Ga", 0.6661, 0.6663, 0.5452], ["Ga", 0.8333, 0.9994, 0.5451], ["Ga", 0.6662, 0.1661, 0.5453], ["Ga", 0.8334, 0.4995, 0.5452], ["Ga", 0.0004, 0.8336, 0.545], ["Ga", 0.0005, 0.3332, 0.5455], ["N", 0.0, 0.5, 0.5315], ["N", 0.1667, 0.8333, 0.5315], ["N", 0.0, 0.0, 0.5315], ["N", 0.1667, 0.3333, 0.5315], ["N", 0.3333, 0.6667, 0.5315], ["N", 0.3333, 0.1667, 0.5315], ["N", 0.5, 0.5, 0.5315], ["N", 0.6667, 0.8333, 0.5315], ["N", 0.5, 0.0, 0.5315], ["N", 0.6667, 0.3333, 0.5315], ["N", 0.8333, 0.6667, 0.5315], ["N", 0.8333, 0.1667, 0.5315], ["Ga", 0.0, 0.5, 0.4896], ["Ga", 0.1667, 0.8333, 0.4896], ["Ga", 0.0, 0.0, 0.4896], ["Ga", 0.1667, 0.3333, 0.4896], ["Ga", 0.3333, 0.6667, 0.4896], ["Ga", 0.3333, 0.1667, 0.4896], ["Ga", 0.5, 0.5, 0.4896], ["Ga", 0.6667, 0.8333, 0.4896], ["Ga", 0.5, 0.0, 0.4896], ["Ga", 0.6667, 0.3333, 0.4896], ["Ga", 0.8333, 0.6667, 0.4896], ["Ga", 0.8333, 0.1667, 0.4896], ["N", 0.1667, 0.6667, 0.4759], ["N", 0.3333, 1.0, 0.4759], ["N", 0.1667, 0.1667, 0.4759], ["N", 0.3333, 0.5, 0.4759], ["N", 0.5, 0.8333, 0.4759], ["N", 0.5, 0.3333, 0.4759], ["N", 0.6667, 0.6667, 0.4759], ["N", 0.8333, 1.0, 0.4759], ["N", 0.6667, 0.1667, 0.4759], ["N", 0.8333, 0.5, 0.4759], ["N", 0.0, 0.8333, 0.4759], ["N", 1.0, 0.3333, 0.4759], ["Ga", 0.1667, 0.6667, 0.4339], ["Ga", 0.3333, 1.0, 0.4339], ["Ga", 0.1667, 0.1667, 0.4339], ["Ga", 0.3333, 0.5, 0.4339], ["Ga", 0.5, 0.8333, 0.4339], ["Ga", 0.5, 0.3333, 0.4339], ["Ga", 0.6667, 0.6667, 0.4339], ["Ga", 0.8333, 1.0, 0.4339], ["Ga", 0.6667, 0.1667, 0.4339], ["Ga", 0.8333, 0.5, 0.4339], ["Ga", 0.0, 0.8333, 0.4339], ["Ga", 1.0, 0.3333, 0.4339], ["N", 0.0, 0.5, 0.4202], ["N", 0.1667, 0.8333, 0.4202], ["N", 0.0, 0.0, 0.4202], ["N", 0.1667, 0.3333, 0.4202], ["N", 0.3333, 0.6667, 0.4202], ["N", 0.3333, 0.1667, 0.4202], ["N", 0.5, 0.5, 0.4202], ["N", 0.6667, 0.8333, 0.4202], ["N", 0.5, 0.0, 0.4202], ["N", 0.6667, 0.3333, 0.4202], ["N", 0.8333, 0.6667, 0.4202], ["N", 0.8333, 0.1667, 0.4202], ["Ga", 0.0, 0.5, 0.3783], ["Ga", 0.1667, 0.8333, 0.3783], ["Ga", 0.0, 0.0, 0.3783], ["Ga", 0.1667, 0.3333, 0.3783], ["Ga", 0.3333, 0.6667, 0.3783], ["Ga", 0.3333, 0.1667, 0.3783], ["Ga", 0.5, 0.5, 0.3783], ["Ga", 0.6667, 0.8333, 0.3783], ["Ga", 0.5, 0.0, 0.3783], ["Ga", 0.6667, 0.3333, 0.3783], ["Ga", 0.8333, 0.6667, 0.3783], ["Ga", 0.8333, 0.1667, 0.3783], ["N", 0.1667, 0.6667, 0.3646], ["N", 0.3333, 1.0, 0.3646], ["N", 0.1667, 0.1667, 0.3646], ["N", 0.3333, 0.5, 0.3646], ["N", 0.5, 0.8333, 0.3646], ["N", 0.5, 0.3333, 0.3646], ["N", 0.6667, 0.6667, 0.3646], ["N", 0.8333, 1.0, 0.3646], ["N", 0.6667, 0.1667, 0.3646], ["N", 0.8333, 0.5, 0.3646], ["N", 0.0, 0.8333, 0.3646], ["N", 1.0, 0.3333, 0.3646], ["H", 0.3333, 1.0, 0.3428], ["H", 0.1667, 0.1667, 0.3428], ["H", 0.3333, 0.5, 0.3428], ["H", 0.5, 0.8333, 0.3428], ["H", 0.6667, 0.6667, 0.3428], ["H", 0.6667, 0.1667, 0.3428], ["H", 0.8333, 0.5, 0.3428], ["H", 0.0, 0.8333, 0.3428], ["H", 1.0, 0.3333, 0.3428], ["Ga", 0.0001, 0.5011, 0.9986], ["Ga", 0.1634, 0.8319, 0.9998], ["Ga", 0.0006, 0.0033, 0.0024], ["Ga", 0.1696, 0.3388, 0.0008], ["Ga", 0.3348, 0.6727, 0.0007], ["Ga", 0.3339, 0.1663, 0.002], ["Ga", 0.5046, 0.5035, 0.0012], ["Ga", 0.6679, 0.8346, 0.9997], ["Ga", 0.4999, 0.0023, 0.0002], ["Ga", 0.6668, 0.334, 0.9995], ["Ga", 0.834, 0.6671, 0.9999], ["Ga", 0.8318, 0.165, 0.999], ["N", 0.1649, 0.6655, 0.0138], ["N", 0.3314, 0.9976, 0.014], ["N", 0.1685, 0.1712, 0.0143], ["N", 0.3365, 0.5051, 0.0138], ["N", 0.5028, 0.8371, 0.0137], ["N", 0.5013, 0.3347, 0.014], ["N", 0.6704, 0.6705, 0.0141], ["N", 0.8326, 0.0017, 0.0142], ["N", 0.6666, 0.1682, 0.0135], ["N", 0.8332, 0.5006, 0.0133], ["N", 0.9991, 0.834, 0.0138], ["N", 0.9994, 0.3334, 0.0126], ["Ga", 0.1661, 0.6661, 0.0554], ["Ga", 0.3331, 0.999, 0.0557], ["Ga", 0.1671, 0.1676, 0.056], ["Ga", 0.3339, 0.5009, 0.0557], ["Ga", 0.5007, 0.834, 0.0555], ["Ga", 0.5008, 0.3337, 0.0558], ["Ga", 0.6678, 0.6678, 0.0557], ["Ga", 0.8327, 0.0004, 0.0557], ["Ga", 0.6668, 0.167, 0.0553], ["Ga", 0.8335, 0.5, 0.0552], ["Ga", 0.9999, 0.8329, 0.0557], ["Ga", 0.9995, 0.3333, 0.055], ["N", 0.0, 0.5, 0.0693], ["N", 0.1667, 0.8333, 0.0693], ["N", 0.0, 0.0, 0.0693], ["N", 0.1667, 0.3333, 0.0693], ["N", 0.3333, 0.6667, 0.0693], ["N", 0.3333, 0.1667, 0.0693], ["N", 0.5, 0.5, 0.0693], ["N", 0.6667, 0.8333, 0.0693], ["N", 0.5, 0.0, 0.0693], ["N", 0.6667, 0.3333, 0.0693], ["N", 0.8333, 0.6667, 0.0693], ["N", 0.8333, 0.1667, 0.0693], ["Ga", 0.0, 0.5, 0.1112], ["Ga", 0.1667, 0.8333, 0.1112], ["Ga", 0.0, 0.0, 0.1112], ["Ga", 0.1667, 0.3333, 0.1112], ["Ga", 0.3333, 0.6667, 0.1112], ["Ga", 0.3333, 0.1667, 0.1112], ["Ga", 0.5, 0.5, 0.1112], ["Ga", 0.6667, 0.8333, 0.1112], ["Ga", 0.5, 0.0, 0.1112], ["Ga", 0.6667, 0.3333, 0.1112], ["Ga", 0.8333, 0.6667, 0.1112], ["Ga", 0.8333, 0.1667, 0.1112], ["N", 0.1667, 0.6667, 0.1249], ["N", 0.3333, 1.0, 0.1249], ["N", 0.1667, 0.1667, 0.1249], ["N", 0.3333, 0.5, 0.1249], ["N", 0.5, 0.8333, 0.1249], ["N", 0.5, 0.3333, 0.1249], ["N", 0.6667, 0.6667, 0.1249], ["N", 0.8333, 1.0, 0.1249], ["N", 0.6667, 0.1667, 0.1249], ["N", 0.8333, 0.5, 0.1249], ["N", 0.0, 0.8333, 0.1249], ["N", 1.0, 0.3333, 0.1249], ["Ga", 0.1667, 0.6667, 0.1668], ["Ga", 0.3333, 1.0, 0.1668], ["Ga", 0.1667, 0.1667, 0.1668], ["Ga", 0.3333, 0.5, 0.1668], ["Ga", 0.5, 0.8333, 0.1668], ["Ga", 0.5, 0.3333, 0.1668], ["Ga", 0.6667, 0.6667, 0.1668], ["Ga", 0.8333, 1.0, 0.1668], ["Ga", 0.6667, 0.1667, 0.1668], ["Ga", 0.8333, 0.5, 0.1668], ["Ga", 0.0, 0.8333, 0.1668], ["Ga", 1.0, 0.3333, 0.1668], ["N", 0.0, 0.5, 0.1805], ["N", 0.1667, 0.8333, 0.1805], ["N", 0.0, 0.0, 0.1805], ["N", 0.1667, 0.3333, 0.1805], ["N", 0.3333, 0.6667, 0.1805], ["N", 0.3333, 0.1667, 0.1805], ["N", 0.5, 0.5, 0.1805], ["N", 0.6667, 0.8333, 0.1805], ["N", 0.5, 0.0, 0.1805], ["N", 0.6667, 0.3333, 0.1805], ["N", 0.8333, 0.6667, 0.1805], ["N", 0.8333, 0.1667, 0.1805], ["Ga", 0.0, 0.5, 0.2224], ["Ga", 0.1667, 0.8333, 0.2224], ["Ga", 0.0, 0.0, 0.2224], ["Ga", 0.1667, 0.3333, 0.2224], ["Ga", 0.3333, 0.6667, 0.2224], ["Ga", 0.3333, 0.1667, 0.2224], ["Ga", 0.5, 0.5, 0.2224], ["Ga", 0.6667, 0.8333, 0.2224], ["Ga", 0.5, 0.0, 0.2224], ["Ga", 0.6667, 0.3333, 0.2224], ["Ga", 0.8333, 0.6667, 0.2224], ["Ga", 0.8333, 0.1667, 0.2224], ["N", 0.1667, 0.6667, 0.2362], ["N", 0.3333, 1.0, 0.2362], ["N", 0.1667, 0.1667, 0.2362], ["N", 0.3333, 0.5, 0.2362], ["N", 0.5, 0.8333, 0.2362], ["N", 0.5, 0.3333, 0.2362], ["N", 0.6667, 0.6667, 0.2362], ["N", 0.8333, 1.0, 0.2362], ["N", 0.6667, 0.1667, 0.2362], ["N", 0.8333, 0.5, 0.2362], ["N", 0.0, 0.8333, 0.2362], ["N", 1.0, 0.3333, 0.2362], ["H", 0.3333, 1.0, 0.258], ["H", 0.1667, 0.1667, 0.258], ["H", 0.3333, 0.5, 0.258], ["H", 0.5, 0.8333, 0.258], ["H", 0.6667, 0.6667, 0.258], ["H", 0.6667, 0.1667, 0.258], ["H", 0.8333, 0.5, 0.258], ["H", 0.0, 0.8333, 0.258], ["H", 1.0, 0.3333, 0.258], ["O", 0.829, 0.1559, 0.6394], ["Sc", 0.5779, 0.0865, 0.7133], ["O", 0.4862, 0.158, 0.6894], ["Sc", 0.3353, 0.4883, 0.6671], ["O", 0.3765, 0.3967, 0.8467], ["O", 0.4868, 0.3454, 0.9168], ["Sc", 0.9969, 0.8224, 0.6627], ["Sc", 0.839, 0.3281, 0.9369], ["O", 0.3376, 0.3277, 0.6866], ["Sc", 0.8332, 0.0112, 0.6651], ["Sc", 0.8591, 0.3196, 0.737], ["O", 0.8327, 0.6656, 0.9592], ["In", 0.1759, 0.1763, 0.9432], ["In", 0.2994, 0.5838, 0.7348], ["O", 0.3453, 0.6851, 0.9608], ["O", 0.8487, 0.4871, 0.7495], ["O", 0.4995, 0.6368, 0.8041], ["In", 0.8572, 0.8527, 0.9394], ["Sc", 0.5597, 0.5784, 0.7681], ["Sc", 0.7631, 0.8107, 0.8767], ["O", 0.332, 0.1632, 0.6408], ["O", 0.7129, 0.0309, 0.7951], ["O", 0.1517, 0.9871, 0.6883], ["In", 0.9506, 0.1449, 0.8832], ["O", 0.9731, 0.1803, 0.8381], ["Sc", 0.2977, 0.2637, 0.7617], ["O", 0.4933, 0.0023, 0.96], ["O", 0.429, 0.8727, 0.8025], ["O", 0.6668, 0.8343, 0.6407], ["Sc", 0.4819, 0.1761, 0.9353], ["O", 0.6539, 0.3269, 0.6395], ["Sc", 0.9236, 0.0886, 0.7706], ["O", 0.666, 0.1302, 0.8545], ["In", 0.7343, 0.3191, 0.8788], ["O", 0.3331, 0.8239, 0.8588], ["O", 0.6224, 0.818, 0.8542], ["O", 0.9439, 0.9456, 0.7968], ["O", 0.6445, 0.9572, 0.693], ["O", 0.9974, 0.1221, 0.6894], ["O", 0.8338, 0.8216, 0.6888], ["O", 0.5055, 0.4945, 0.641], ["O", 0.6678, 0.1946, 0.7513], ["O", 0.1778, 0.6865, 0.9117], ["O", 0.9801, 0.4925, 0.9592], ["O", 0.5204, 0.524, 0.9618], ["Sc", 0.8049, 0.193, 0.8224], ["Sc", 0.4942, 0.4549, 0.8818], ["In", 0.1521, 0.6403, 0.6677], ["O", 0.0121, 0.6806, 0.692], ["Sc", 0.6643, 0.5038, 0.9354], ["O", 0.0048, 0.0176, 0.963], ["Sc", 0.0699, 0.0644, 0.8278], ["O", 0.7827, 0.2562, 0.6988], ["In", 0.331, 0.9957, 0.6641], ["O", 0.1057, 0.1261, 0.7489], ["O", 0.0147, 0.8163, 0.7406], ["O", 0.8173, 0.4781, 0.9123], ["O", 0.828, 0.9761, 0.7383], ["O", 0.721, 0.5766, 0.7934], ["O", 0.1287, 0.1445, 0.901], ["O", 0.6313, 0.1543, 0.9121], ["In", 0.2011, 0.8204, 0.7283], ["Sc", 0.6645, 0.8056, 0.7197], ["O", 0.9085, 0.298, 0.8968], ["O", 0.4849, 0.8643, 0.909], ["Sc", 0.6573, 0.991, 0.9362], ["O", 0.4049, 0.9764, 0.7429], ["O", 0.1625, 0.6384, 0.7522], ["O", 0.798, 0.962, 0.9072], ["O", 0.9963, 0.9966, 0.6404], ["In", 0.2352, 0.7595, 0.8194], ["O", 0.3386, 0.0128, 0.9072], ["Sc", 0.5219, 0.0468, 0.7788], ["O", 0.8266, 0.3725, 0.8086], ["Sc", 0.4959, 0.8241, 0.6645], ["O", 0.3292, 0.155, 0.9626], ["O", 0.1752, 0.5443, 0.8174], ["O", 0.8376, 0.6836, 0.6384], ["Sc", 0.5136, 0.3334, 0.67], ["O", 0.5674, 0.3319, 0.8616], ["O", 0.6836, 0.8508, 0.9601], ["In", 0.3296, 0.6792, 0.8859], ["O", 0.1855, 0.3339, 0.6409], ["O", 0.4799, 0.9694, 0.6399], ["O", 0.6605, 0.3325, 0.9593], ["O", 0.2446, 0.2302, 0.8036], ["O", 0.5179, 0.6691, 0.6859], ["Sc", 0.4906, 0.0044, 0.8804], ["O", 0.5127, 0.1966, 0.8011], ["Sc", 0.6719, 0.6555, 0.6625], ["Sc", 0.8357, 0.6168, 0.7177], ["Sc", 0.1432, 0.9767, 0.8867], ["O", 0.1592, 0.821, 0.6402], ["O", 0.1514, 0.8068, 0.9607], ["O", 0.6673, 0.6278, 0.8994], ["Sc", 0.5809, 0.8333, 0.8143], ["O", 0.3284, 0.6542, 0.6415], ["O", 0.2396, 0.0562, 0.8476], ["O", 0.7328, 0.6874, 0.7423], ["Sc", 0.319, 0.8383, 0.9386], ["O", 0.3083, 0.4467, 0.7649], ["O", 0.9906, 0.8212, 0.9113], ["O", 0.3603, 0.5269, 0.901], ["O", 0.9951, 0.4901, 0.6409], ["O", 0.5046, 0.7149, 0.7456], ["O", 0.1971, 0.3561, 0.9605], ["Sc", 0.362, 0.5302, 0.944], ["O", 0.0467, 0.7062, 0.8021], ["O", 0.3211, 0.8247, 0.69], ["O", 0.2075, 0.5183, 0.695], ["O", 0.9625, 0.9435, 0.862], ["O", 0.6791, 0.509, 0.6889], ["O", 0.9673, 0.294, 0.7689], ["In", 0.905, 0.7518, 0.7804], ["Sc", 0.4053, 0.2335, 0.8323], ["Sc", 0.005, 0.9877, 0.7185], ["O", 0.51, 0.3779, 0.7605], ["In", 0.0166, 0.5066, 0.7862], ["O", 0.8094, 0.1582, 0.9594], ["Sc", 0.1682, 0.1718, 0.6655], ["In", 0.8189, 0.3219, 0.6581], ["Sc", 0.005, 0.6587, 0.9319], ["Sc", 0.6764, 0.3832, 0.7813], ["In", 0.3013, 0.4578, 0.8123]]}, "structure_after_r2scan": {"lattice_angstrom": [[9.567, 5.524, 0.0], [-9.567, 5.524, 0.0], [0.0, 0.0, 46.702]], "sites_fractional": [["Ga", 0.0006, 0.4986, 0.6007], ["Ga", 0.1676, 0.8315, 0.6], ["Ga", 0.0003, 0.9984, 0.6006], ["Ga", 0.1676, 0.3326, 0.6018], ["Ga", 0.3338, 0.6644, 0.6012], ["Ga", 0.3331, 0.1658, 0.6009], ["Ga", 0.4997, 0.4973, 0.6009], ["Ga", 0.6674, 0.8322, 0.6007], ["Ga", 0.5003, 0.9978, 0.6011], ["Ga", 0.6638, 0.3316, 0.6001], ["Ga", 0.8346, 0.6659, 0.5996], ["Ga", 0.8334, 0.1635, 0.5998], ["N", 0.1675, 0.6645, 0.5873], ["N", 0.334, 0.9993, 0.5872], ["N", 0.1665, 0.1657, 0.5873], ["N", 0.3341, 0.499, 0.5873], ["N", 0.5001, 0.8308, 0.5872], ["N", 0.4983, 0.3317, 0.5868], ["N", 0.6659, 0.6649, 0.587], ["N", 0.8336, 0.9975, 0.5868], ["N", 0.6662, 0.1648, 0.5871], ["N", 0.8336, 0.4981, 0.587], ["N", 0.0022, 0.8333, 0.5865], ["N", 0.0011, 0.3321, 0.5873], ["Ga", 0.167, 0.6663, 0.5453], ["Ga", 0.3337, 0.0003, 0.5454], ["Ga", 0.1667, 0.1668, 0.5456], ["Ga", 0.3334, 0.4998, 0.5456], ["Ga", 0.5, 0.8329, 0.5455], ["Ga", 0.4996, 0.3332, 0.5452], ["Ga", 0.6662, 0.6664, 0.5453], ["Ga", 0.8334, 0.9995, 0.5451], ["Ga", 0.6664, 0.1662, 0.5453], ["Ga", 0.8335, 0.4997, 0.5452], ["Ga", 0.0005, 0.8338, 0.5451], ["Ga", 0.0007, 0.3333, 0.5455], ["N", 0.0, 0.5, 0.5315], ["N", 0.1667, 0.8333, 0.5315], ["N", 0.0, 0.0, 0.5315], ["N", 0.1667, 0.3333, 0.5315], ["N", 0.3333, 0.6667, 0.5315], ["N", 0.3333, 0.1667, 0.5315], ["N", 0.5, 0.5, 0.5315], ["N", 0.6667, 0.8333, 0.5315], ["N", 0.5, 0.0, 0.5315], ["N", 0.6667, 0.3333, 0.5315], ["N", 0.8333, 0.6667, 0.5315], ["N", 0.8333, 0.1667, 0.5315], ["Ga", 0.0, 0.5, 0.4896], ["Ga", 0.1667, 0.8333, 0.4896], ["Ga", 0.0, 0.0, 0.4896], ["Ga", 0.1667, 0.3333, 0.4896], ["Ga", 0.3333, 0.6667, 0.4896], ["Ga", 0.3333, 0.1667, 0.4896], ["Ga", 0.5, 0.5, 0.4896], ["Ga", 0.6667, 0.8333, 0.4896], ["Ga", 0.5, 0.0, 0.4896], ["Ga", 0.6667, 0.3333, 0.4896], ["Ga", 0.8333, 0.6667, 0.4896], ["Ga", 0.8333, 0.1667, 0.4896], ["N", 0.1667, 0.6667, 0.4759], ["N", 0.3333, 1.0, 0.4759], ["N", 0.1667, 0.1667, 0.4759], ["N", 0.3333, 0.5, 0.4759], ["N", 0.5, 0.8333, 0.4759], ["N", 0.5, 0.3333, 0.4759], ["N", 0.6667, 0.6667, 0.4759], ["N", 0.8333, 1.0, 0.4759], ["N", 0.6667, 0.1667, 0.4759], ["N", 0.8333, 0.5, 0.4759], ["N", 0.0, 0.8333, 0.4759], ["N", 1.0, 0.3333, 0.4759], ["Ga", 0.1667, 0.6667, 0.4339], ["Ga", 0.3333, 1.0, 0.4339], ["Ga", 0.1667, 0.1667, 0.4339], ["Ga", 0.3333, 0.5, 0.4339], ["Ga", 0.5, 0.8333, 0.4339], ["Ga", 0.5, 0.3333, 0.4339], ["Ga", 0.6667, 0.6667, 0.4339], ["Ga", 0.8333, 1.0, 0.4339], ["Ga", 0.6667, 0.1667, 0.4339], ["Ga", 0.8333, 0.5, 0.4339], ["Ga", 0.0, 0.8333, 0.4339], ["Ga", 1.0, 0.3333, 0.4339], ["N", 0.0, 0.5, 0.4202], ["N", 0.1667, 0.8333, 0.4202], ["N", 0.0, 0.0, 0.4202], ["N", 0.1667, 0.3333, 0.4202], ["N", 0.3333, 0.6667, 0.4202], ["N", 0.3333, 0.1667, 0.4202], ["N", 0.5, 0.5, 0.4202], ["N", 0.6667, 0.8333, 0.4202], ["N", 0.5, 0.0, 0.4202], ["N", 0.6667, 0.3333, 0.4202], ["N", 0.8333, 0.6667, 0.4202], ["N", 0.8333, 0.1667, 0.4202], ["Ga", 0.0, 0.5, 0.3783], ["Ga", 0.1667, 0.8333, 0.3783], ["Ga", 0.0, 0.0, 0.3783], ["Ga", 0.1667, 0.3333, 0.3783], ["Ga", 0.3333, 0.6667, 0.3783], ["Ga", 0.3333, 0.1667, 0.3783], ["Ga", 0.5, 0.5, 0.3783], ["Ga", 0.6667, 0.8333, 0.3783], ["Ga", 0.5, 0.0, 0.3783], ["Ga", 0.6667, 0.3333, 0.3783], ["Ga", 0.8333, 0.6667, 0.3783], ["Ga", 0.8333, 0.1667, 0.3783], ["N", 0.1667, 0.6667, 0.3646], ["N", 0.3333, 1.0, 0.3646], ["N", 0.1667, 0.1667, 0.3646], ["N", 0.3333, 0.5, 0.3646], ["N", 0.5, 0.8333, 0.3646], ["N", 0.5, 0.3333, 0.3646], ["N", 0.6667, 0.6667, 0.3646], ["N", 0.8333, 1.0, 0.3646], ["N", 0.6667, 0.1667, 0.3646], ["N", 0.8333, 0.5, 0.3646], ["N", 0.0, 0.8333, 0.3646], ["N", 1.0, 0.3333, 0.3646], ["H", 0.3333, 1.0, 0.3428], ["H", 0.1667, 0.1667, 0.3428], ["H", 0.3333, 0.5, 0.3428], ["H", 0.5, 0.8333, 0.3428], ["H", 0.6667, 0.6667, 0.3428], ["H", 0.6667, 0.1667, 0.3428], ["H", 0.8333, 0.5, 0.3428], ["H", 0.0, 0.8333, 0.3428], ["H", 1.0, 0.3333, 0.3428], ["Ga", 0.9992, 0.5011, 0.9986], ["Ga", 0.1631, 0.8319, 0.9996], ["Ga", 0.0004, 0.0036, 0.0022], ["Ga", 0.1693, 0.3387, 0.0007], ["Ga", 0.3341, 0.6728, 0.0005], ["Ga", 0.3336, 0.1662, 0.002], ["Ga", 0.5039, 0.5041, 0.001], ["Ga", 0.6674, 0.8349, 0.9996], ["Ga", 0.4995, 0.0021, 0.9999], ["Ga", 0.6661, 0.3343, 0.9993], ["Ga", 0.8334, 0.6671, 0.9997], ["Ga", 0.8309, 0.1651, 0.9989], ["N", 0.1645, 0.6657, 0.0137], ["N", 0.3312, 0.9974, 0.0141], ["N", 0.1685, 0.1714, 0.0143], ["N", 0.336, 0.5054, 0.0138], ["N", 0.5024, 0.8372, 0.0137], ["N", 0.5009, 0.3352, 0.0139], ["N", 0.67, 0.6707, 0.0141], ["N", 0.8325, 0.0021, 0.0142], ["N", 0.6661, 0.1685, 0.0135], ["N", 0.8327, 0.5007, 0.0133], ["N", 0.9989, 0.8343, 0.0137], ["N", 0.9991, 0.3335, 0.0126], ["Ga", 0.166, 0.6662, 0.0553], ["Ga", 0.333, 0.9989, 0.0556], ["Ga", 0.167, 0.1676, 0.056], ["Ga", 0.3338, 0.501, 0.0556], ["Ga", 0.5007, 0.8341, 0.0554], ["Ga", 0.5009, 0.3339, 0.0557], ["Ga", 0.6677, 0.6678, 0.0556], ["Ga", 0.8326, 0.0004, 0.0556], ["Ga", 0.6666, 0.167, 0.0552], ["Ga", 0.8333, 0.5001, 0.0551], ["Ga", 0.9998, 0.8329, 0.0555], ["Ga", 0.9994, 0.3333, 0.0549], ["N", 0.0, 0.5, 0.0693], ["N", 0.1667, 0.8333, 0.0693], ["N", 0.0, 0.0, 0.0693], ["N", 0.1667, 0.3333, 0.0693], ["N", 0.3333, 0.6667, 0.0693], ["N", 0.3333, 0.1667, 0.0693], ["N", 0.5, 0.5, 0.0693], ["N", 0.6667, 0.8333, 0.0693], ["N", 0.5, 0.0, 0.0693], ["N", 0.6667, 0.3333, 0.0693], ["N", 0.8333, 0.6667, 0.0693], ["N", 0.8333, 0.1667, 0.0693], ["Ga", 0.0, 0.5, 0.1112], ["Ga", 0.1667, 0.8333, 0.1112], ["Ga", 0.0, 0.0, 0.1112], ["Ga", 0.1667, 0.3333, 0.1112], ["Ga", 0.3333, 0.6667, 0.1112], ["Ga", 0.3333, 0.1667, 0.1112], ["Ga", 0.5, 0.5, 0.1112], ["Ga", 0.6667, 0.8333, 0.1112], ["Ga", 0.5, 0.0, 0.1112], ["Ga", 0.6667, 0.3333, 0.1112], ["Ga", 0.8333, 0.6667, 0.1112], ["Ga", 0.8333, 0.1667, 0.1112], ["N", 0.1667, 0.6667, 0.1249], ["N", 0.3333, 1.0, 0.1249], ["N", 0.1667, 0.1667, 0.1249], ["N", 0.3333, 0.5, 0.1249], ["N", 0.5, 0.8333, 0.1249], ["N", 0.5, 0.3333, 0.1249], ["N", 0.6667, 0.6667, 0.1249], ["N", 0.8333, 1.0, 0.1249], ["N", 0.6667, 0.1667, 0.1249], ["N", 0.8333, 0.5, 0.1249], ["N", 0.0, 0.8333, 0.1249], ["N", 1.0, 0.3333, 0.1249], ["Ga", 0.1667, 0.6667, 0.1668], ["Ga", 0.3333, 1.0, 0.1668], ["Ga", 0.1667, 0.1667, 0.1668], ["Ga", 0.3333, 0.5, 0.1668], ["Ga", 0.5, 0.8333, 0.1668], ["Ga", 0.5, 0.3333, 0.1668], ["Ga", 0.6667, 0.6667, 0.1668], ["Ga", 0.8333, 1.0, 0.1668], ["Ga", 0.6667, 0.1667, 0.1668], ["Ga", 0.8333, 0.5, 0.1668], ["Ga", 0.0, 0.8333, 0.1668], ["Ga", 1.0, 0.3333, 0.1668], ["N", 0.0, 0.5, 0.1805], ["N", 0.1667, 0.8333, 0.1805], ["N", 0.0, 0.0, 0.1805], ["N", 0.1667, 0.3333, 0.1805], ["N", 0.3333, 0.6667, 0.1805], ["N", 0.3333, 0.1667, 0.1805], ["N", 0.5, 0.5, 0.1805], ["N", 0.6667, 0.8333, 0.1805], ["N", 0.5, 0.0, 0.1805], ["N", 0.6667, 0.3333, 0.1805], ["N", 0.8333, 0.6667, 0.1805], ["N", 0.8333, 0.1667, 0.1805], ["Ga", 0.0, 0.5, 0.2224], ["Ga", 0.1667, 0.8333, 0.2224], ["Ga", 0.0, 0.0, 0.2224], ["Ga", 0.1667, 0.3333, 0.2224], ["Ga", 0.3333, 0.6667, 0.2224], ["Ga", 0.3333, 0.1667, 0.2224], ["Ga", 0.5, 0.5, 0.2224], ["Ga", 0.6667, 0.8333, 0.2224], ["Ga", 0.5, 0.0, 0.2224], ["Ga", 0.6667, 0.3333, 0.2224], ["Ga", 0.8333, 0.6667, 0.2224], ["Ga", 0.8333, 0.1667, 0.2224], ["N", 0.1667, 0.6667, 0.2362], ["N", 0.3333, 1.0, 0.2362], ["N", 0.1667, 0.1667, 0.2362], ["N", 0.3333, 0.5, 0.2362], ["N", 0.5, 0.8333, 0.2362], ["N", 0.5, 0.3333, 0.2362], ["N", 0.6667, 0.6667, 0.2362], ["N", 0.8333, 1.0, 0.2362], ["N", 0.6667, 0.1667, 0.2362], ["N", 0.8333, 0.5, 0.2362], ["N", 0.0, 0.8333, 0.2362], ["N", 1.0, 0.3333, 0.2362], ["H", 0.3333, 1.0, 0.258], ["H", 0.1667, 0.1667, 0.258], ["H", 0.3333, 0.5, 0.258], ["H", 0.5, 0.8333, 0.258], ["H", 0.6667, 0.6667, 0.258], ["H", 0.6667, 0.1667, 0.258], ["H", 0.8333, 0.5, 0.258], ["H", 0.0, 0.8333, 0.258], ["H", 1.0, 0.3333, 0.258], ["O", 0.8317, 0.1579, 0.6394], ["Sc", 0.5823, 0.0894, 0.7129], ["O", 0.4899, 0.1602, 0.6889], ["Sc", 0.3377, 0.4901, 0.6669], ["O", 0.3785, 0.3979, 0.8461], ["O", 0.4824, 0.3454, 0.9172], ["Sc", 0.9993, 0.8245, 0.6624], ["Sc", 0.837, 0.3274, 0.9369], ["O", 0.3409, 0.3303, 0.6865], ["Sc", 0.8355, 0.0135, 0.6652], ["Sc", 0.8653, 0.3208, 0.7362], ["O", 0.831, 0.6659, 0.9592], ["In", 0.1782, 0.1766, 0.9428], ["In", 0.3059, 0.5876, 0.7345], ["O", 0.3429, 0.6842, 0.9608], ["O", 0.8544, 0.4876, 0.7487], ["O", 0.5074, 0.637, 0.8041], ["In", 0.8568, 0.8538, 0.9393], ["Sc", 0.5649, 0.5778, 0.7676], ["Sc", 0.7667, 0.8113, 0.8767], ["O", 0.3338, 0.165, 0.6407], ["O", 0.7219, 0.0351, 0.7948], ["O", 0.1552, 0.9893, 0.6881], ["In", 0.9514, 0.1446, 0.8833], ["O", 0.9755, 0.1804, 0.8385], ["Sc", 0.3013, 0.2644, 0.7614], ["O", 0.492, 0.0008, 0.9598], ["O", 0.4385, 0.8751, 0.8023], ["O", 0.6689, 0.8353, 0.6407], ["Sc", 0.4804, 0.1757, 0.9351], ["O", 0.6566, 0.3293, 0.6394], ["Sc", 0.9276, 0.0909, 0.7704], ["O", 0.6661, 0.1303, 0.8545], ["In", 0.7343, 0.3188, 0.8787], ["O", 0.3337, 0.8256, 0.8581], ["O", 0.6338, 0.8258, 0.8533], ["O", 0.9474, 0.9473, 0.7967], ["O", 0.6479, 0.9585, 0.693], ["O", 1.0, 0.1231, 0.6895], ["O", 0.8365, 0.8227, 0.6887], ["O", 0.5075, 0.4964, 0.6409], ["O", 0.6742, 0.1964, 0.7511], ["O", 0.1758, 0.6875, 0.9112], ["O", 0.9774, 0.4923, 0.9594], ["O", 0.5182, 0.5247, 0.9617], ["Sc", 0.8079, 0.1931, 0.8229], ["Sc", 0.4923, 0.4543, 0.8816], ["In", 0.1557, 0.6431, 0.6674], ["O", 0.0152, 0.6824, 0.6916], ["Sc", 0.6619, 0.5046, 0.9352], ["O", 0.006, 0.0185, 0.9628], ["Sc", 0.074, 0.066, 0.8278], ["O", 0.7851, 0.2566, 0.6985], ["In", 0.3339, 0.9979, 0.6638], ["O", 0.11, 0.1265, 0.7489], ["O", 0.0199, 0.8183, 0.7403], ["O", 0.8155, 0.4777, 0.9124], ["O", 0.8325, 0.9773, 0.7383], ["O", 0.7263, 0.5747, 0.7923], ["O", 0.1293, 0.1431, 0.9009], ["O", 0.63, 0.1538, 0.9121], ["In", 0.2061, 0.8233, 0.728], ["Sc", 0.6691, 0.8074, 0.7193], ["O", 0.9075, 0.2964, 0.8971], ["O", 0.4831, 0.8634, 0.9086], ["Sc", 0.6557, 0.9901, 0.9358], ["O", 0.4088, 0.981, 0.7427], ["O", 0.1717, 0.6445, 0.7525], ["O", 0.7983, 0.9624, 0.9072], ["O", 0.9986, 0.9982, 0.6404], ["In", 0.2426, 0.762, 0.8179], ["O", 0.338, 0.012, 0.9073], ["Sc", 0.527, 0.049, 0.7784], ["O", 0.8317, 0.3714, 0.8078], ["Sc", 0.499, 0.8262, 0.6644], ["O", 0.3287, 0.1525, 0.9628], ["O", 0.1813, 0.5468, 0.8171], ["O", 0.8396, 0.6858, 0.6383], ["Sc", 0.5167, 0.3358, 0.6697], ["O", 0.5662, 0.3307, 0.8621], ["O", 0.6826, 0.8513, 0.9601], ["In", 0.326, 0.6787, 0.8853], ["O", 0.1878, 0.3355, 0.6408], ["O", 0.4835, 0.9719, 0.6399], ["O", 0.6588, 0.3328, 0.9592], ["O", 0.2483, 0.2303, 0.8034], ["O", 0.5204, 0.6708, 0.6859], ["Sc", 0.4892, 0.0039, 0.88], ["O", 0.5174, 0.1975, 0.8011], ["Sc", 0.6742, 0.6574, 0.6623], ["Sc", 0.8396, 0.6178, 0.7172], ["Sc", 0.1426, 0.9747, 0.8864], ["O", 0.162, 0.8232, 0.64], ["O", 0.1504, 0.8067, 0.9606], ["O", 0.6649, 0.6268, 0.8993], ["Sc", 0.5909, 0.8359, 0.8132], ["O", 0.3314, 0.6561, 0.6413], ["O", 0.2422, 0.0582, 0.8478], ["O", 0.7383, 0.6892, 0.742], ["Sc", 0.3175, 0.8384, 0.9381], ["O", 0.3151, 0.4492, 0.7644], ["O", 0.9876, 0.8197, 0.9112], ["O", 0.3597, 0.5287, 0.9007], ["O", 0.9982, 0.4925, 0.6407], ["O", 0.511, 0.7173, 0.7459], ["O", 0.198, 0.3556, 0.9606], ["Sc", 0.3599, 0.5304, 0.9435], ["O", 0.0505, 0.7063, 0.802], ["O", 0.3245, 0.8273, 0.6898], ["O", 0.2109, 0.5214, 0.695], ["O", 0.9656, 0.9441, 0.862], ["O", 0.682, 0.5109, 0.6887], ["O", 0.9775, 0.2996, 0.7676], ["In", 0.9101, 0.7538, 0.7799], ["Sc", 0.4082, 0.2346, 0.8319], ["Sc", 0.009, 0.9887, 0.7185], ["O", 0.5136, 0.3769, 0.76], ["In", 0.022, 0.5073, 0.7856], ["O", 0.8067, 0.158, 0.9594], ["Sc", 0.1708, 0.1741, 0.6654], ["In", 0.8221, 0.3246, 0.6579], ["Sc", 0.0027, 0.6577, 0.9316], ["Sc", 0.6811, 0.3816, 0.7804], ["In", 0.3073, 0.4604, 0.8114]]}, "definitions": "The barrier for holes is the channel's valence edge less the insulator's, and that for electrons is the insulator's conduction edge less the channel's. By our own rule, the glass's valence edge passes over one filled level for every 20 anions, which in oxides usually puts it 0.2 to 0.7 eV under the highest, and with nitrogen can put it further. Its conduction edge passes over up to as many empty levels that are spread over fewer than ten atoms.", "run_times": ["r²SCAN and HSE06 on the channel's crystal (4 atoms): 11 s on 16 vCPUs (Intel Xeon).", "melt, quench and vibrations of the glass with PET-MAD, 6 runs (110 atoms): 2,743 to 2,932 s each on 4 vCPUs (AMD EPYC).", "r²SCAN relaxation of the glass in the DFT code, 6 runs (110 atoms): 139 to 456 s each on 16 vCPUs (AMD EPYC, Intel Xeon).", "levels of the glass in the DFT code, once with HSE06 and twice with dielectric-dependent PBE0, 6 runs (110 atoms): 276 to 1,005 s each on 16 vCPUs (AMD EPYC, Intel Xeon).", "melt and quench of the insulator on the channel with PET-MAD, 10 runs (292 atoms): 1,106 to 3,552 s each on 16 vCPUs (AMD EPYC).", "r²SCAN relaxation of the stack in the DFT code, 10 runs (382 atoms): 344 to 831 s each on 16 vCPUs (AMD EPYC)."]}